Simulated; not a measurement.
{"material": "Sr on AlAs(110)", "family": "semiconductors under one contact", "design": {"semiconductor": "AlAs", "face": "(110)", "contact": "Sr"}, "name": "Sr on AlAs(110)", "semiconductor": "AlAs", "semiconductor_face": "(110)", "contact": "Sr", "contact_structure": "fcc", "contact_space_group": "Fm-3m", "spin": "none, so any magnetic order is left out", "terminating_element": null, "segregated_element": null, "method": "Periodic cells of alternating semiconductor and contact, each with two interfaces and its own orientation of the contact, which takes the strain. The learned potential PET-MAD chose each cell's endings and arrangement. Our DFT code then relaxed all but the semiconductor's middle in r²SCAN (PAW, 480 eV). A barrier joins r²SCAN's Fermi level to the bulk's HSE06 band edges through the electrostatic potential in that middle, with spin–orbit coupling in the valence edge. It and the interface energy are means of the cell's two interfaces. The interface energy is against the bulk semiconductor and the strained contact, whose strain energy is the learned potential's, at the chemical potentials given, which are in the middle of any range that is left free, and against the pure element for any added atoms. That with no reservoir has each cell at the potentials that favour it least, of those that the two crystals allow. A relaxation has settled once its forces are under 0.12 eV/Å and the next step promises under 0.03 eV, or once they are under 0.35 eV/Å and two steps have gained under 0.03 eV.", "check_against_measurements": {"summary": "The calculated electron barriers were compared with 84 published values, for cleanly laid metals and a few silicides on 16 semiconductors, and their difference between two semiconductors under one contact was 0.42 eV off (root mean square), or 0.38 eV without two partly finished cases. Diamond, SiC, GaN and ZnO were then set aside, as their barriers had been 0.6 to 1.2 eV off in separate checks of changing the contact, and on the other eleven it was 0.30 eV off, against 0.58 eV for predicting none, with barriers that were 0.16 eV too low on average, and nearly 0.4 eV on ZnS, ZnTe and CdTe. The difference between two contacts on one III–V crystal was worse than predicting none, and so was that between two nitrides or other such compounds on Si or Ge. On Ge, counting a later comparison, six of the seven contacts that were calculated under 0.35 eV measure 0.49 to 0.60. The ordered alloys, InAs, GaSb, AlSb, AlP, BP, BAs, BeTe, CdSe, the polar faces of CdS, compound contacts on any of these but Si and Ge, hole barriers, interface energies and the effect of changing the face are unchecked.", "properties": {"electron barrier": {"bar": "missed, with an error in a change of 0.42 eV, against a bar of 0.40 and 1.50 for predicting no change, once two partly finished cases are counted", "least_change_taken_as_resolved": "0.45 eV"}}, "failed": {"a barrier's change between two contacts on one III–V crystal": "an error in a change of 0.22 eV, against a bar of 0.40 and 0.17 for predicting no change", "a barrier's change between two nitrides or other such compounds on Si or Ge": "an error in a change of 0.36 eV, against a bar of 0.40 and 0.26 for predicting no change"}}, "notes": ["arsenic's chemical potential is against its layers as r²SCAN relaxed them, which lie much further apart than in grey arsenic", "every interface is clean and at 0 K; the search lets the outer 3 to 4 Å of each crystal mix, which for a reactive metal can take up most or all of the contact, as that may be only 11 Å thick", "the search is short and can miss the lowest arrangement, and the barriers have no image lowering or band bending", "the k-mesh is shifted to leave out the zone's centre, so states at a band's very edge aren't sampled; a negative barrier means that the Fermi level lies in the band, and its size is rough", "VASP supplied the band edges' small steps from the k-mesh to the true extrema, and the spin–orbit shift"], "caution": "Some of these results are doubtful; see the notes after them.", "electron_barrier_eV": 0.68, "hole_barrier_eV": 1.31, "hse06_band_gap_eV": 1.99, "interface_energy_J_per_m2": -2.14, "interface_energy_with_no_reservoir_J_per_m2": -1.55, "values_are": "means over the cells", "cells_without_a_result": 0, "barrier_standard_error_eV": 0.08, "barrier_standard_error_is": "from these cells' scatter", "chemical_potentials_against_the_elements_eV": {"Al": -0.63, "As": -0.63, "Sr": 0.0}, "cells": [{"contact_face": "(110)", "contact_strains_percent": [-7.0, -7.0], "area_angstrom2": 45.6, "formula": "Al23As29Sr13", "electron_barrier_eV": 0.85, "hole_barrier_eV": 1.14, "interface_energy_J_per_m2": -2.18, "rough_electron_barriers_at_the_semiconductors_upper_and_lower_faces_from_the_field_in_its_middle_eV": [0.66, 1.04], "depth_of_the_deepest_atom_whose_bonding_differs_from_the_bulks_angstrom": 4.1, "k_mesh": [4, 4, 1], "largest_force_eV_per_angstrom": 0.103, "relaxation_settled": true, "thickest_mixed_layer_angstrom": 4.9, "contact_atoms": 13, "contact_atoms_over_3.6_angstrom_from_the_semiconductors": 0, "structure_from_the_learned_potential": {"lattice_angstrom": [[4.014, 5.676, 0.0], [-4.014, 5.676, 0.0], [2.136, 2.568, 37.768]], "species": ["As", "Sr", "Sr", "As", "Sr", "Sr", "As", "Al", "Sr", "As", "As", "Al", "Al", "As", "Al", "As", "Al", "As", "Al", "As", "Al", "As", "Al", "As", "Al", "As", "Al", "As", "Al", "As", "Al", "As", "Al", "As", "Al", "As", "Al", "As", "Al", "As", "Al", "As", "Al", "As", "As", "As", "Al", "Al", "Al", "Al", "As", "As", "Al", "As", "As", "Sr", "Sr", "Sr", "Sr", "As", "As", "Sr", "Sr", "Sr", "Sr"], "cartesian_positions_angstrom": [[1.214, 7.705, -15.437], [-2.159, 4.999, -15.173], [1.93, 4.685, -15.275], [-0.016, 4.753, -13.038], [-0.254, 7.666, -12.644], [-0.593, 1.925, -13.2], [0.097, 10.591, -12.335], [-1.748, 4.599, -11.262], [1.533, 4.561, -10.55], [2.101, 7.776, -10.363], [-1.729, 7.097, -10.089], [0.085, 0.596, -10.055], [-1.993, 8.488, -7.939], [-0.059, 10.104, -8.163], [2.01, 8.645, -8.01], [0.032, 4.28, -8.014], [0.0, 0.0, -6.021], [-2.007, 7.095, -6.021], [0.0, 5.676, -6.021], [2.007, 7.095, -6.021], [2.007, 2.838, -4.014], [0.0, 9.934, -4.014], [2.007, 8.514, -4.014], [0.0, 4.257, -4.014], [0.0, 0.0, -2.007], [-2.007, 7.095, -2.007], [0.0, 5.676, -2.007], [2.007, 7.095, -2.007], [-2.007, 8.514, 0.0], [0.0, 9.934, 0.0], [-2.007, 2.838, 0.0], [0.0, 4.257, 0.0], [0.0, 0.0, 2.007], [-2.007, 7.095, 2.007], [0.0, 5.676, 2.007], [2.007, 7.095, 2.007], [2.007, 2.838, 4.014], [0.0, 9.934, 4.014], [-2.007, 2.838, 4.014], [0.0, 4.257, 4.014], [0.0, 0.0, 6.021], [-2.007, 7.095, 6.021], [0.0, 5.676, 6.021], [2.007, 7.095, 6.021], [0.054, 9.917, 8.028], [-0.055, 4.24, 8.033], [-2.008, 8.564, 7.978], [2.008, 8.42, 8.078], [0.032, 11.402, 9.965], [-0.05, 5.709, 9.979], [-2.02, 7.296, 10.12], [1.975, 7.074, 10.16], [2.084, 3.953, 11.225], [0.235, 10.163, 12.158], [-0.006, 4.514, 12.196], [-0.434, 1.684, 12.821], [-0.251, 7.348, 12.889], [2.242, 4.558, 14.759], [-1.76, 4.55, 14.847], [-2.538, 7.4, 15.185], [1.497, 7.389, 15.293], [-0.413, 1.698, 17.494], [-0.471, 7.409, 17.487], [1.543, 4.578, 20.121], [-2.386, 4.539, 19.906]]}, "structure_relaxed_in_r2scan": {"lattice_angstrom": [[4.014, 5.676, 0.0], [-4.014, 5.676, 0.0], [2.191, 2.552, 37.826]], "species": ["As", "Sr", "Sr", "As", "Sr", "Sr", "As", "Al", "Sr", "As", "As", "Al", "Al", "As", "Al", "As", "Al", "As", "Al", "As", "Al", "As", "Al", "As", "Al", "As", "Al", "As", "Al", "As", "Al", "As", "Al", "As", "Al", "As", "Al", "As", "Al", "As", "Al", "As", "Al", "As", "As", "As", "Al", "Al", "Al", "Al", "As", "As", "Al", "As", "As", "Sr", "Sr", "Sr", "Sr", "As", "As", "Sr", "Sr", "Sr", "Sr"], "cartesian_positions_angstrom": [[1.146, 7.728, -15.44], [-2.159, 5.018, -15.239], [1.873, 4.684, -15.397], [0.009, 4.732, -13.026], [-0.354, 7.668, -12.71], [-0.666, 1.898, -13.256], [0.14, 10.596, -12.252], [-1.703, 4.567, -11.262], [1.539, 4.612, -10.534], [2.127, 7.777, -10.353], [-1.685, 7.114, -10.043], [0.136, 0.61, -10.073], [-1.968, 8.488, -7.945], [-0.05, 10.125, -8.158], [2.001, 8.645, -8.027], [0.032, 4.261, -7.986], [0.0, 0.0, -6.021], [-2.007, 7.095, -6.021], [0.0, 5.676, -6.021], [2.007, 7.095, -6.021], [2.007, 2.838, -4.014], [0.0, 9.934, -4.014], [2.007, 8.514, -4.014], [0.0, 4.257, -4.014], [0.0, 0.0, -2.007], [-2.007, 7.095, -2.007], [0.0, 5.676, -2.007], [2.007, 7.095, -2.007], [-2.007, 8.514, 0.0], [0.0, 9.934, 0.0], [-2.007, 2.838, 0.0], [0.0, 4.257, 0.0], [0.0, 0.0, 2.007], [-2.007, 7.095, 2.007], [0.0, 5.676, 2.007], [2.007, 7.095, 2.007], [2.007, 2.838, 4.014], [0.0, 9.934, 4.014], [-2.007, 2.838, 4.014], [0.0, 4.257, 4.014], [0.0, 0.0, 6.021], [-2.007, 7.095, 6.021], [0.0, 5.676, 6.021], [2.007, 7.095, 6.021], [0.033, 9.926, 8.005], [-0.048, 4.249, 8.019], [-2.011, 8.556, 8.012], [2.0, 8.448, 8.076], [-0.037, 11.379, 9.968], [0.005, 5.696, 9.994], [-2.031, 7.224, 10.098], [1.972, 7.132, 10.118], [2.068, 3.846, 11.201], [0.189, 10.143, 12.104], [0.02, 4.507, 12.179], [-0.456, 1.692, 12.822], [-0.257, 7.329, 12.892], [2.366, 4.549, 14.784], [-1.595, 4.545, 15.016], [-2.574, 7.393, 15.165], [1.458, 7.385, 15.28], [-0.432, 1.564, 17.484], [-0.496, 7.528, 17.484], [1.513, 4.574, 20.159], [-2.386, 4.522, 19.929]]}}, {"contact_face": "(110)", "contact_strains_percent": [-7.0, -7.0], "area_angstrom2": 68.4, "formula": "Al35As43Sr17", "electron_barrier_eV": 0.58, "hole_barrier_eV": 1.41, "interface_energy_J_per_m2": -2.17, "rough_electron_barriers_at_the_semiconductors_upper_and_lower_faces_from_the_field_in_its_middle_eV": [0.73, 0.43], "k_mesh": [4, 4, 1], "largest_force_eV_per_angstrom": 0.091, "relaxation_settled": true, "thickest_mixed_layer_angstrom": 6.0, "contact_atoms": 17, "contact_atoms_over_3.6_angstrom_from_the_semiconductors": 0, "structure_from_the_learned_potential": {"lattice_angstrom": [[4.014, 5.676, 0.0], [-8.028, 5.676, 0.0], [5.016, 0.292, 37.335]], "species": ["As", "As", "Sr", "Sr", "Sr", "Sr", "As", "As", "Sr", "As", "As", "Al", "Al", "As", "Al", "Al", "Al", "Al", "As", "As", "As", "Al", "As", "Al", "As", "Al", "As", "Al", "As", "Al", "As", "Al", "As", "Al", "As", "Al", "As", "Al", "As", "Al", "As", "Al", "As", "Al", "As", "Al", "As", "Al", "As", "Al", "As", "Al", "As", "Al", "As", "Al", "As", "Al", "As", "Al", "As", "Al", "As", "As", "As", "Al", "Al", "As", "Al", "Al", "Al", "As", "As", "As", "Al", "Al", "Al", "As", "Sr", "As", "Sr", "Sr", "As", "Sr", "As", "Sr", "Sr", "As", "As", "Sr", "Sr", "Sr", "Sr", "Sr", "Sr"], "cartesian_positions_angstrom": [[-0.273, 7.353, -15.444], [-0.282, 2.994, -14.053], [-2.815, 4.462, -15.173], [1.7, 6.555, -13.108], [-5.629, 7.759, -12.827], [-1.727, 8.506, -12.817], [-4.009, 10.418, -12.65], [-3.766, 5.223, -12.526], [-1.229, 4.128, -11.292], [2.047, 7.123, -10.078], [-6.131, 7.211, -10.01], [-3.955, 11.273, -10.248], [-4.106, 5.846, -10.136], [-1.989, 7.192, -10.06], [0.012, 6.302, -9.168], [-2.048, 2.857, -7.997], [-5.94, 8.487, -8.002], [-2.002, 8.559, -8.008], [-4.015, 4.324, -8.126], [-4.009, 9.964, -8.111], [0.027, 4.196, -8.018], [-4.014, 5.676, -6.021], [-2.007, 7.095, -6.021], [-8.028, 5.676, -6.021], [-6.021, 7.095, -6.021], [0.0, 5.676, -6.021], [-2.007, 1.419, -6.021], [-2.007, 8.514, -4.014], [-4.014, 4.257, -4.014], [-6.021, 8.514, -4.014], [-4.014, 9.934, -4.014], [-2.007, 2.838, -4.014], [0.0, 4.257, -4.014], [-4.014, 5.676, -2.007], [-2.007, 7.095, -2.007], [0.0, 0.0, -2.007], [-6.021, 7.095, -2.007], [0.0, 5.676, -2.007], [-2.007, 1.419, -2.007], [-2.007, 8.514, 0.0], [-4.014, 4.257, 0.0], [-6.021, 8.514, 0.0], [-4.014, 9.934, 0.0], [-2.007, 2.838, 0.0], [0.0, 4.257, 0.0], [-4.014, 5.676, 2.007], [-2.007, 7.095, 2.007], [-8.028, 5.676, 2.007], [-6.021, 7.095, 2.007], [0.0, 5.676, 2.007], [-2.007, 1.419, 2.007], [-2.007, 8.514, 4.014], [-4.014, 4.257, 4.014], [2.007, 2.838, 4.014], [-4.014, 9.934, 4.014], [-2.007, 2.838, 4.014], [0.0, 4.257, 4.014], [-4.014, 5.676, 6.021], [-2.007, 7.095, 6.021], [-8.028, 5.676, 6.021], [-6.021, 7.095, 6.021], [0.0, 5.676, 6.021], [-2.007, 1.419, 6.021], [0.022, 4.194, 7.961], [-4.035, 4.301, 8.062], [-6.009, 8.489, 8.013], [-2.044, 2.838, 8.039], [-4.019, 9.936, 8.12], [-1.98, 8.518, 7.999], [-0.018, 5.508, 9.996], [-3.914, 5.761, 10.047], [-1.899, 7.081, 9.928], [-6.102, 7.158, 10.138], [1.979, 7.2, 10.187], [-4.109, 11.326, 10.176], [1.319, 3.548, 11.547], [-1.506, 3.635, 11.613], [-3.652, 4.658, 12.248], [-1.936, 8.172, 12.612], [-4.428, 10.03, 12.492], [1.402, 6.432, 13.245], [-6.042, 6.386, 13.131], [-0.121, 3.067, 13.629], [-2.562, 4.796, 15.064], [-0.743, 7.478, 15.455], [-0.068, 1.62, 16.372], [-4.103, 9.121, 15.597], [-5.207, 6.38, 16.142], [3.566, 5.008, 18.577], [0.436, 5.628, 17.739], [-5.134, 3.806, 17.74], [2.573, 2.124, 19.108], [-2.322, 6.277, 21.808], [5.631, 4.845, 21.018], [-1.526, 2.464, 19.998]]}, "structure_relaxed_in_r2scan": {"lattice_angstrom": [[4.014, 5.676, 0.0], [-8.028, 5.676, 0.0], [5.026, 0.157, 37.291]], "species": ["As", "As", "Sr", "Sr", "Sr", "Sr", "As", "As", "Sr", "As", "As", "Al", "Al", "As", "Al", "Al", "Al", "Al", "As", "As", "As", "Al", "As", "Al", "As", "Al", "As", "Al", "As", "Al", "As", "Al", "As", "Al", "As", "Al", "As", "Al", "As", "Al", "As", "Al", "As", "Al", "As", "Al", "As", "Al", "As", "Al", "As", "Al", "As", "Al", "As", "Al", "As", "Al", "As", "Al", "As", "Al", "As", "As", "As", "Al", "Al", "As", "Al", "Al", "Al", "As", "As", "As", "Al", "Al", "Al", "As", "Sr", "As", "Sr", "Sr", "As", "Sr", "As", "Sr", "Sr", "As", "As", "Sr", "Sr", "Sr", "Sr", "Sr", "Sr"], "cartesian_positions_angstrom": [[-0.274, 7.368, -15.42], [-0.275, 3.027, -14.066], [-2.824, 4.498, -15.133], [1.724, 6.558, -13.154], [-5.643, 7.712, -12.873], [-1.688, 8.514, -12.773], [-3.998, 10.404, -12.634], [-3.728, 5.208, -12.45], [-1.143, 4.109, -11.28], [2.04, 7.098, -10.092], [-6.142, 7.196, -10.013], [-3.965, 11.261, -10.279], [-4.106, 5.843, -10.122], [-2.002, 7.178, -10.035], [0.009, 6.33, -9.127], [-2.065, 2.832, -8.019], [-5.962, 8.49, -8.019], [-2.01, 8.56, -8.01], [-4.02, 4.318, -8.104], [-4.022, 9.969, -8.106], [0.008, 4.195, -8.007], [-4.014, 5.676, -6.021], [-2.007, 7.095, -6.021], [-8.028, 5.676, -6.021], [-6.021, 7.095, -6.021], [0.0, 5.676, -6.021], [-2.007, 1.419, -6.021], [-2.007, 8.514, -4.014], [-4.014, 4.257, -4.014], [-6.021, 8.514, -4.014], [-4.014, 9.934, -4.014], [-2.007, 2.838, -4.014], [0.0, 4.257, -4.014], [-4.014, 5.676, -2.007], [-2.007, 7.095, -2.007], [0.0, 0.0, -2.007], [-6.021, 7.095, -2.007], [0.0, 5.676, -2.007], [-2.007, 1.419, -2.007], [-2.007, 8.514, 0.0], [-4.014, 4.257, 0.0], [-6.021, 8.514, 0.0], [-4.014, 9.934, 0.0], [-2.007, 2.838, 0.0], [0.0, 4.257, 0.0], [-4.014, 5.676, 2.007], [-2.007, 7.095, 2.007], [-8.028, 5.676, 2.007], [-6.021, 7.095, 2.007], [0.0, 5.676, 2.007], [-2.007, 1.419, 2.007], [-2.007, 8.514, 4.014], [-4.014, 4.257, 4.014], [2.007, 2.838, 4.014], [-4.014, 9.934, 4.014], [-2.007, 2.838, 4.014], [0.0, 4.257, 4.014], [-4.014, 5.676, 6.021], [-2.007, 7.095, 6.021], [-8.028, 5.676, 6.021], [-6.021, 7.095, 6.021], [0.0, 5.676, 6.021], [-2.007, 1.419, 6.021], [0.006, 4.193, 7.935], [-4.038, 4.302, 8.048], [-6.022, 8.504, 8.023], [-2.043, 2.837, 8.045], [-4.032, 9.966, 8.136], [-1.999, 8.541, 8.003], [-0.039, 5.442, 10.024], [-3.941, 5.793, 10.03], [-1.894, 7.064, 9.872], [-6.098, 7.186, 10.13], [1.955, 7.204, 10.164], [-4.113, 11.354, 10.238], [1.416, 3.625, 11.535], [-1.571, 3.703, 11.531], [-3.739, 4.688, 12.198], [-1.942, 8.204, 12.541], [-4.339, 10.093, 12.571], [1.376, 6.434, 13.158], [-6.014, 6.485, 13.165], [-0.162, 3.102, 13.53], [-2.499, 4.858, 14.897], [-0.689, 7.516, 15.419], [-0.158, 1.626, 16.315], [-3.641, 9.052, 15.819], [-5.229, 6.412, 16.164], [3.333, 5.07, 18.538], [0.187, 5.589, 17.839], [-4.408, 3.914, 17.785], [2.491, 2.119, 19.082], [-2.391, 6.159, 21.675], [5.592, 4.7, 20.859], [-1.552, 2.237, 20.035]]}}, {"contact_face": "(100)", "contact_strains_percent": [-1.3, -7.0], "area_angstrom2": 68.4, "formula": "Al37As44Sr20", "electron_barrier_eV": 0.62, "hole_barrier_eV": 1.38, "interface_energy_J_per_m2": -2.07, "depth_of_the_deepest_atom_whose_bonding_differs_from_the_bulks_angstrom": 4.0, "k_mesh": [6, 2, 1], "largest_force_eV_per_angstrom": 0.097, "relaxation_settled": true, "thickest_mixed_layer_angstrom": 5.0, "contact_atoms": 20, "contact_atoms_over_3.6_angstrom_from_the_semiconductors": 0, "structure_from_the_learned_potential": {"lattice_angstrom": [[0.0, 5.676, 0.0], [-12.041, 0.0, 0.0], [-0.576, 0.286, 40.985]], "species": ["As", "As", "As", "Sr", "Sr", "Sr", "As", "Al", "As", "Sr", "Al", "As", "Al", "As", "Al", "As", "As", "As", "Al", "Al", "Al", "Al", "Al", "Al", "As", "As", "As", "Al", "As", "Al", "As", "Al", "As", "Al", "As", "Al", "As", "Al", "As", "Al", "As", "Al", "As", "Al", "As", "Al", "As", "Al", "As", "Al", "As", "Al", "As", "Al", "As", "Al", "As", "Al", "As", "Al", "As", "Al", "As", "Al", "As", "Al", "As", "Al", "As", "As", "As", "As", "Al", "Al", "Al", "Al", "Al", "Al", "As", "As", "As", "Sr", "Sr", "Sr", "Sr", "As", "As", "Sr", "Sr", "Sr", "Sr", "As", "As", "Sr", "Sr", "Sr", "Sr", "Sr", "Sr", "Sr", "Sr"], "cartesian_positions_angstrom": [[-6.402, 4.391, -17.972], [-9.649, 1.223, -16.303], [-0.812, 4.296, -17.679], [-0.153, 5.577, -14.71], [-2.882, 3.065, -15.262], [-6.601, 4.623, -14.801], [-5.783, 1.775, -14.248], [-3.612, 0.411, -13.836], [-0.11, 2.744, -13.48], [-9.031, 1.577, -13.283], [-2.238, 2.222, -12.255], [-8.272, 4.364, -12.178], [-6.027, 2.913, -12.013], [-3.946, 4.242, -12.1], [-10.881, 3.646, -11.527], [-10.082, 1.59, -10.106], [-6.005, 1.397, -10.081], [-1.912, 1.296, -10.028], [-8.086, 5.727, -10.091], [-3.955, 5.625, -10.043], [-11.872, 5.567, -10.051], [-6.039, 2.833, -8.043], [-1.981, 2.811, -8.043], [-10.028, 2.858, -8.0], [-8.036, 4.299, -8.071], [-4.014, 4.216, -8.038], [-12.035, 4.249, -7.982], [0.0, 0.0, -6.021], [-2.007, 1.419, -6.021], [-8.028, 0.0, -6.021], [-10.034, 1.419, -6.021], [-4.014, 0.0, -6.021], [-6.021, 1.419, -6.021], [-10.034, 2.838, -4.014], [0.0, 4.257, -4.014], [-6.021, 2.838, -4.014], [-8.028, 4.257, -4.014], [-2.007, 2.838, -4.014], [-4.014, 4.257, -4.014], [-8.028, 0.0, -2.007], [-10.034, 1.419, -2.007], [-4.014, 0.0, -2.007], [-6.021, 1.419, -2.007], [0.0, 0.0, -2.007], [-2.007, 1.419, -2.007], [-6.021, 2.838, 0.0], [-8.028, 4.257, 0.0], [-2.007, 2.838, 0.0], [-4.014, 4.257, 0.0], [-10.034, 2.838, 0.0], [-12.041, 4.257, 0.0], [-4.014, 0.0, 2.007], [-6.021, 1.419, 2.007], [0.0, 0.0, 2.007], [-2.007, 1.419, 2.007], [-8.028, 0.0, 2.007], [-10.034, 1.419, 2.007], [-2.007, 2.838, 4.014], [-4.014, 4.257, 4.014], [-10.034, 2.838, 4.014], [0.0, 4.257, 4.014], [-6.021, 2.838, 4.014], [-8.028, 4.257, 4.014], [0.0, 0.0, 6.021], [-2.007, 1.419, 6.021], [-8.028, 0.0, 6.021], [-10.034, 1.419, 6.021], [-4.014, 0.0, 6.021], [-6.021, 1.419, 6.021], [-0.016, 4.244, 8.053], [-8.03, 4.362, 8.121], [-4.063, 4.307, 8.093], [-2.109, 2.806, 8.059], [-9.991, 2.835, 8.072], [-6.032, 2.784, 8.054], [-8.06, 1.063, 9.022], [0.039, 0.945, 8.874], [-3.9, 5.452, 10.348], [-10.121, 1.589, 10.386], [-1.963, 1.469, 10.181], [-5.943, 1.499, 10.305], [-6.883, 4.311, 11.032], [-0.309, 4.134, 11.18], [-3.671, 2.337, 12.51], [-8.688, 1.477, 13.084], [-7.51, 4.323, 14.016], [-1.331, 4.398, 14.022], [-1.142, 1.584, 15.42], [-10.436, 4.41, 15.31], [-7.153, 2.05, 16.301], [-4.403, 4.754, 15.015], [-4.165, 1.885, 15.854], [-10.146, 1.567, 16.042], [-1.094, 4.621, 20.099], [-10.286, 1.762, 19.008], [-7.231, 4.683, 20.028], [-3.934, 1.932, 18.825], [-0.578, 1.765, 22.736], [-10.165, 4.484, 23.276], [-7.413, 1.863, 23.677], [-4.138, 5.425, 22.528]]}, "structure_relaxed_in_r2scan": {"lattice_angstrom": [[0.0, 5.676, 0.0], [-12.041, 0.0, 0.0], [-0.533, 0.375, 41.034]], "species": ["As", "As", "As", "Sr", "Sr", "Sr", "As", "Al", "As", "Sr", "Al", "As", "Al", "As", "Al", "As", "As", "As", "Al", "Al", "Al", "Al", "Al", "Al", "As", "As", "As", "Al", "As", "Al", "As", "Al", "As", "Al", "As", "Al", "As", "Al", "As", "Al", "As", "Al", "As", "Al", "As", "Al", "As", "Al", "As", "Al", "As", "Al", "As", "Al", "As", "Al", "As", "Al", "As", "Al", "As", "Al", "As", "Al", "As", "Al", "As", "Al", "As", "As", "As", "As", "Al", "Al", "Al", "Al", "Al", "Al", "As", "As", "As", "Sr", "Sr", "Sr", "Sr", "As", "As", "Sr", "Sr", "Sr", "Sr", "As", "As", "Sr", "Sr", "Sr", "Sr", "Sr", "Sr", "Sr", "Sr"], "cartesian_positions_angstrom": [[-6.466, 4.348, -17.984], [-9.649, 1.205, -16.302], [-0.838, 4.228, -17.676], [-0.19, 5.653, -14.784], [-2.868, 3.126, -15.23], [-6.673, 4.597, -14.847], [-5.763, 1.751, -14.255], [-3.606, 0.443, -13.788], [-0.105, 2.813, -13.439], [-9.017, 1.553, -13.289], [-2.232, 2.278, -12.228], [-8.269, 4.346, -12.143], [-6.016, 2.912, -12.039], [-3.944, 4.258, -12.085], [-10.831, 3.653, -11.5], [-10.073, 1.595, -10.1], [-5.999, 1.404, -10.092], [-1.912, 1.288, -10.024], [-8.073, 5.734, -10.091], [-3.958, 5.621, -10.039], [-11.859, 5.57, -10.04], [-6.036, 2.831, -8.055], [-1.981, 2.804, -8.053], [-10.025, 2.861, -8.002], [-8.03, 4.304, -8.065], [-4.011, 4.218, -8.028], [-12.039, 4.248, -7.972], [0.0, 0.0, -6.021], [-2.007, 1.419, -6.021], [-8.028, 0.0, -6.021], [-10.034, 1.419, -6.021], [-4.014, 0.0, -6.021], [-6.021, 1.419, -6.021], [-10.034, 2.838, -4.014], [0.0, 4.257, -4.014], [-6.021, 2.838, -4.014], [-8.028, 4.257, -4.014], [-2.007, 2.838, -4.014], [-4.014, 4.257, -4.014], [-8.028, 0.0, -2.007], [-10.034, 1.419, -2.007], [-4.014, 0.0, -2.007], [-6.021, 1.419, -2.007], [0.0, 0.0, -2.007], [-2.007, 1.419, -2.007], [-6.021, 2.838, 0.0], [-8.028, 4.257, 0.0], [-2.007, 2.838, 0.0], [-4.014, 4.257, 0.0], [-10.034, 2.838, 0.0], [-12.041, 4.257, 0.0], [-4.014, 0.0, 2.007], [-6.021, 1.419, 2.007], [0.0, 0.0, 2.007], [-2.007, 1.419, 2.007], [-8.028, 0.0, 2.007], [-10.034, 1.419, 2.007], [-2.007, 2.838, 4.014], [-4.014, 4.257, 4.014], [-10.034, 2.838, 4.014], [0.0, 4.257, 4.014], [-6.021, 2.838, 4.014], [-8.028, 4.257, 4.014], [0.0, 0.0, 6.021], [-2.007, 1.419, 6.021], [-8.028, 0.0, 6.021], [-10.034, 1.419, 6.021], [-4.014, 0.0, 6.021], [-6.021, 1.419, 6.021], [0.026, 4.218, 8.03], [-8.04, 4.354, 8.122], [-4.056, 4.278, 8.054], [-2.072, 2.809, 8.052], [-9.955, 2.78, 8.112], [-6.064, 2.788, 8.056], [-8.064, 1.024, 8.998], [0.06, 0.884, 8.871], [-3.891, 5.47, 10.259], [-10.124, 1.488, 10.401], [-1.952, 1.459, 10.147], [-5.933, 1.521, 10.27], [-6.831, 4.353, 11.04], [-0.328, 4.138, 11.172], [-3.651, 2.319, 12.521], [-8.615, 1.518, 13.058], [-7.48, 4.368, 14.017], [-1.348, 4.398, 14.008], [-1.151, 1.597, 15.408], [-10.422, 4.434, 15.215], [-7.165, 1.976, 16.293], [-4.389, 4.751, 15.02], [-4.17, 1.882, 15.852], [-10.172, 1.592, 16.043], [-1.126, 4.606, 20.07], [-10.265, 1.758, 19.014], [-7.248, 4.645, 20.038], [-4.011, 1.907, 18.84], [-0.555, 1.776, 22.682], [-10.165, 4.517, 23.362], [-7.337, 1.902, 23.686], [-4.134, 5.277, 22.406]]}}], "notes_on_the_results": {"notes": ["in cells 1, 2 and 3 the two interfaces together are rich in the semiconductor's anions, as the search could choose among a face's endings and add atoms; a real contact with fewer to draw on could have another barrier", "in cells 1, 2 and 3 none of the contact's atoms is clear of the semiconductor's, so the Fermi level is the reacted layer's, which needn't be a metal", "in all of its cells the two crystals have mixed, so the interface isn't abrupt: the barrier there is that of the mixed layer found, and not of the contact's own crystal and face, and the interface energy includes the heat of that reaction, as far as this thin cell and short search let it go", "the search could add or remove atoms at the chemical potentials given, as if from a reservoir, and the interface energy includes what that gained; had the two crystals been their only source, with pure elements left over, the same cells would give −1.55 J/m², or less if those elements reacted in turn", "in cell 2 the thin contact has sheared, changed its structure or lost its order, as most atoms in its middle have left its crystal's sites, and the interface energy includes what that gained"]}, "run_times": ["structure search with the learned potential PET-MAD, 4 runs (65 to 165 atoms): 277 to 540 s each on 16 vCPUs (AMD EPYC).", "r²SCAN relaxation in our DFT code, 3 runs (65 to 101 atoms): 35 to 128 s each on 16 vCPUs (AMD EPYC).", "r²SCAN single point in our DFT code (65 atoms): 136 s on 16 vCPUs (AMD EPYC).", "r²SCAN single point in our DFT code, 2 runs (95 to 101 atoms): 76 to 90 s each on 16 vCPUs (AMD EPYC)."]}